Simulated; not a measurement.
{"formula": "MgZn2S3", "space_group": "Imm2", "property": "point defect", "of": {"defect": "Fe on Mg's site"}, "method": {"name": "HSE06 supercell at one k-point, with the atoms held where r²SCAN left them after a search in PBEsol, and corrected for its size", "program": "VASP 6.6.1, with our DFT code for the band gap and the permittivities, and pydefect 0.10.1 for the correction", "known_error": "Twelve levels of V to Ni in five semiconductors, none an oxide or halide, lay 0.2 eV too near the valence band on average and up to 0.75."}, "notes": ["Charges from +4 to −2 were calculated, in a supercell of 48 atoms whose images lie 9.5 Å apart. There, at one mean-value k-point, away from Γ, VASP relaxed 34 defect structures with PBEsol, and then, with r²SCAN, the best at each charge that the defect held. A relaxation stops, often at its first step in the second functional, once it is predicted to gain under 4 meV more in the first or 8 meV in the second, and that gain is counted. One that runs out of steps may have up to 50 meV left. The size correction (after Kumagai and Oba) uses a static permittivity of 7.7 to 7.9 by axis.", "Where Fe has a partly filled d or f shell, its levels are less sure, since its structures and spins come from semilocal functionals, and a hybrid too can misplace such a shell.", "An electron that might trap itself beside it wasn't sought. Only the nearest neighbours are listed, so longer bonds may be left out.", "The remaining notes are on the crystal's structure and ground state.", "The gap in r²SCAN is typically 20 to 30% too narrow, by our tests."], "caution": "Some of these results are doubtful; see the notes after them.", "values": {"host_band_gap_eV": 3.69, "stable_charges": [1, 0, -1], "transition_levels": [{"charges": "+1/0", "above_valence_band_eV": 0.81, "below_conduction_band_eV": 2.88}, {"charges": "0/-1", "above_valence_band_eV": 3.55, "below_conduction_band_eV": 0.14}]}, "structure": {"cell": {"a": 3.869, "b": 11.63, "c": 5.489}, "sites": [["Mg", "2a", 0, 0, 0], ["Zn", "4d", 0, 0.3315, 0.001], ["S", "2b", 0, 0.5, 0.2335], ["S", "4d", 0, 0.1716, 0.2585]], "relaxed_in": "r²SCAN", "starting_structure": "a calculated one from the Alexandria database"}, "ground_state": {"method": "r²SCAN", "program": "our DFT code", "energy_above_hull_meV_per_atom": 21, "magnetic_order": "none"}, "notes_on_the_results": {"notes": ["VASP then ran HSE06 on three of the defect's structures and on the perfect cell, with the atoms held. Those are the states that were stable in r²SCAN or might become so, with any other spin that lay lowest in PBEsol but that neither of the two could hold, and the hybrid hasn't tested any other charge. The valence-band top is the perfect cell's highest level, moved by r²SCAN's step from its k-point to the true top, and the gap of 3.7 eV is HSE06's by our DFT code.", "As the Fermi level rises through the gap, the defect's charge goes from +1 to 0, then −1. (+1/0) lies 0.81 eV above the valence-band top and 2.88 eV below the conduction-band bottom. (0/−1) lies 3.55 eV above the valence-band top and 0.14 eV below the conduction-band bottom.", "Counting from the valence-band top, the study from r²SCAN's energies, in the same gap, has (+1/0) at 1.29 eV; (0/−1) at 3.23 eV.", "At a charge of 0, with four unpaired electrons and 96% of the atoms' spin on one Fe, it has 4 S at 2.37 Å, where Mg had 4 S at 2.44 Å. At a charge of −1, with three unpaired electrons and 99% of the atoms' spin on one Fe, it has 4 S at 2.35 Å, where Mg had 4 S at 2.44 Å. At a charge of +1, with five unpaired electrons and 87% of the atoms' spin on one Fe, it has 4 S at 2.32 Å, where Mg had 4 S at 2.44 Å.", "HSE06 often makes so wide a gap too narrow, by a few tenths of an eV or, in the widest, by over 2 eV, so levels may lie further from one edge or both than is given, and one just inside the true gap may be missed.", "Another form of this crystal is 4 meV per atom lower, so this one may be unstable to a distortion that this supercell can't hold."]}, "run_times": {"this_property": ["Our DFT code, r²SCAN single point (6 atoms, 72 k-points): 8 s on 4 vCPUs (AMD EPYC).", "Our DFT code, HSE06 single point (6 atoms, 48 k-points): 18 s on 16 vCPUs (AMD EPYC).", "Our DFT code, r²SCAN single point with band energies (6 atoms, 144 k-points, bands at 4 k-points): 8 s on 4 vCPUs (AMD EPYC).", "Our DFT code, r²SCAN DFPT Γ-point phonons, permittivity and Born charges with their ground state (6 atoms, 72 k-points, further k-points of its own for the field's response): 30 s on 4 vCPUs (AMD EPYC).", "pydefect, finite-size charge corrections, 41 runs: 2 to 3 s each on 4 vCPUs, summing to 1.7 min.", "Its runs, timed or not, include those on the perfect crystal, and the semilocal search for the defect's structures."]}}